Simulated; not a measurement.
{"step": "Ir(EtCp)(cod)* → Ir(cod)* + (EtCp)*", "covered_by": "O*, 8 in the cell, or 5.0 a nm²", "abbreviations": {"EtCp": "ethylcyclopentadienyl, C7H9", "cod": "1,5-cyclooctadiene, C8H12"}, "face": "Ir(111)", "about": "Part of a network of reactions for the thermal atomic layer deposition of Ir on itself. The slab was cut from the crystal at rev-vdW-DF2's lattice (a = 3.859 Å), and is 11.1 Å thick, with its lowest 67% of atoms held. In rev-vdW-DF2's tests of this slab with Cl, CO and an adatom, a finer k-mesh than the energies' moved an energy of adsorption by up to 0.02 eV (1.0%), a wider cell (where the site was the same) by 0.05 eV (2.3%), and more held layers by 0.06 eV (2.9%), where the percentages are of those energies' mean size.", "method": "Plane-wave PAW DFT in our DFT code. rev-vdW-DF2 made the structures and vibrations, from starts that learned potentials proposed, and r²SCAN+rVV10, optB88-vdW and RPBE are single points on those structures. optB88-vdW is close kin to rev-vdW-DF2, so their agreement shows little. RPBE has no dispersion, so it binds large fragments too weakly, to the slab and to each other. A star marks what is adsorbed. Energies are electronic, with no zero-point energy unless they say so. PET-MAD ran with D3 dispersion. The slab is Ir150, with its lowest 100 atoms held, in a cell of 1.61 nm² by 32.5 Å, with a dipole correction. Its k-mesh is 2×2 shifted for structures and 3×3 shifted for energies, which are extrapolated from a Gaussian smearing of 0.2 eV. Each energy had a search for lower electronic states. rev-vdW-DF2's also tested for a magnet, and the other methods have spin only where it found one. In a bond or a structure the slab's atoms are marked (s) and the layer's (l), and z is from the slab's highest atom under the layer alone. Atoms count as bonded within 1.22 times the sum of their covalent radii plus 0.1 Å, and hollows of different stacking aren't told apart. Wavenumbers are with the slab held still, so by the reduced mass the stretch of a bond to one of its atoms is too low, by up to about half where that atom is much the lighter. The layer is held still too, so the stretch of a heavy atom's bond to one of its light atoms can be several times too low. The layer's copies are spectators, and whatever the equation names is added to them. Every structure has that same count, which stay whole on the slab but are arranged anew, and its energy is taken against the layer alone, as its own search arranged it, which needn't be the lowest way. What is added can squeeze the spectators into the rest of a small cell, which can cost more than on a wide face at this coverage. Only a metal atom that is added, bare or in a complex, may bond to spectators, and not if one of its ligands is their like. Any other bond to one counts as another species, and so as another step. Whether such a layer would form, or last at a process's temperature, isn't tested here. Each reactant and product is at its lowest found, in a cell of its own with the whole layer. But Ir(EtCp)(cod)* was sought by landing the free molecule, so a lower form may lie behind a barrier. A path may pass through such a form, and the values still count from the given one.", "the_layer_alone_in_rev-vdW-DF2": {"copies_by_their_bonds": {"O to 3 Ir": 8}}, "search": "The learned potential PET-MAD began 32 scans, tried tops in 32 further arrangements of the spectators, and refined the lowest. DFT tried 1 of its lowest paths, and a lower one may exist. Moves between sites, of the spectators too, are taken to be faster than the step.", "known_errors": ["Against 15 barriers of small molecules on Ru, Rh, Ir and NiAl, derived from measurements (three are those of functionals that match molecular beams, one of them RPBE), the mean absolute error was 0.41 eV (46% of the mean size) in rev-vdW-DF2, 0.50 (55%) in r²SCAN+rVV10, 0.35 (39%) in optB88-vdW and 0.16 (18%) in RPBE. On average rev-vdW-DF2 put the 7 from the gas 0.56 eV (77%) too low, the 5 splittings on the surface 0.29 eV (31%) too low and the 3 recombinations 0.28 eV (22%) too high. In rev-vdW-DF2, 29 differences between them of over 0.2 eV (0.87 on average) were 58% off, and 86% had the right sign. So rev-vdW-DF2 missed our pass mark (0.2 eV and 25%, with differences under 50% off and 85% right in sign). RPBE met it. Trends between faces are barely tested. No measured case had a halogen, a precursor or a large ligand, or was on Mo or a silicide.", "In all 26 whole reactions that were checked against tabulated enthalpies (of metal halides, carbonyls and RuO₄), all four methods put the way from the gaseous precursor to the film too far uphill, by a mean 1.6 to 1.9 eV a molecule (47% to 57% of the mean size). Their spread doesn't show this error, and how it's shared among the steps is unknown.", "That check is of clean faces. Among spectators only two values were checked, water's binding among O on Ru and CO's barrier to burning among O on Rh (with 0.44 of a layer, against the measured 0.5), and the mean absolute error was 0.18 eV (20% of the mean size) in rev-vdW-DF2, 0.33 (37%) in r²SCAN+rVV10, 0.18 (21%) in optB88-vdW and 0.27 (30%) in RPBE. These are too few for a pass.", "A lower arrangement may exist. A fragment that is no step's reactant has seldom had such a start.", "Of 161 random states and tops on covered faces, a search twice as long from another seed found one lower by over 0.1 eV for 29 (18%), by 1.12 eV at most, and only a higher one for 25. It found one for 1 of the 2 that had none.", "In 14 random cases with no spin in the narrower cells, VASP's r²SCAN+rVV10 gave the saddles' heights over their two ends within 0.008 eV of this program's on average (1.0% of their mean size), and 0.04 eV at worst."], "outcome": "The top is a saddle that was converged on DFT's forces, with a negative curvature along its mode. DFT relaxations from its two sides gave the structures before and after it. Those could stop at 0.05 eV/Å, so either may be a shelf and no true minimum. The saddle's mode hardly changes the reacting Ir–C distance, so it's mainly another motion, such as a turn, a slide or an approach to the slab.", "top_above_the_reactants_eV": {"covered": {"rev-vdW-DF2": 1.1, "r²SCAN+rVV10": 1.06, "optB88-vdW": 0.96, "RPBE": 1.68, "range": "0.72 eV, 60% of their mean size (0.14 eV without RPBE)"}, "clean": {"r²SCAN+rVV10": 0.89, "optB88-vdW": 0.9, "RPBE": 1.37}}, "top_above_the_free_molecule_eV": {"covered": {"rev-vdW-DF2": -0.41, "r²SCAN+rVV10": -0.8, "optB88-vdW": -0.72, "RPBE": 1.77, "range": "2.57 eV, 278% of their mean size (0.39 eV without RPBE)", "signs": "differ, but only by RPBE's"}, "clean": {"r²SCAN+rVV10": -0.77, "optB88-vdW": -0.56, "RPBE": 1.62}}, "rise_of_the_top_from_the_clean_face_eV": {"r²SCAN+rVV10": -0.03, "optB88-vdW": -0.15, "RPBE": 0.15, "signs": "differ, but only by RPBE's"}, "rates": {"about": "By transition-state theory, at kT/h over the highest in free energy of the top and the two sides, with no tunnelling, diffusion or count of equivalent paths. Where two fragments meet, a constant is per site, and is to be multiplied by both coverages. The adsorbate's atoms vibrate harmonically on a rigid slab, with imaginary modes and those under 50 cm⁻¹ raised to that, which understates the entropy of what is loosely bound. They leave out the layer's own vibrations and the entropy of its arrangements. The products apart have no energy here, so no rise to them is counted.", "°C": [200, 300, 400], "forward": {"rev-vdW-DF2_zero_point_change_to_the_top_eV": -0.08, "rev-vdW-DF2_prefactor_over_the_top_at_300_°C_per_s": "7.3e+12", "log10_rate_constant_per_s": {"rev-vdW-DF2": [1.9, 3.9, 5.3], "r²SCAN+rVV10": [2.4, 4.3, 5.6], "optB88-vdW": [3.4, 5.1, 6.3], "RPBE": [-4.3, -1.2, 0.9], "range": [7.7, 6.3, 5.4], "range_without_RPBE": [1.5, 1.2, 1.0]}}, "from_the_gas": {"about": "Of an ideal gas that is trapped at every collision, and then either leaves or takes this step, on 15 sites a nm². It assumes a free way to where the path begins, which may be a ready hole in the layer, so the real chance may be orders of magnitude lower.", "collisions_per_site_and_s_at_10_Pa": [4100.0, 3700.0, 3400.0], "log10_chance_per_collision_if_the_way_in_is_free": {"rev-vdW-DF2": [-0.9, -1.6, -2.0], "r²SCAN+rVV10": [0.0, 0.0, -0.1], "optB88-vdW": [0.0, 0.0, -0.2], "RPBE": [-24.1, -20.7, -18.3], "range": [24.1, 20.7, 18.2], "range_without_RPBE": [0.9, 1.6, 1.9]}}}, "in_rev-vdW-DF2": {"apart": {"Ir(EtCp)(cod)*": "C to 1 Ir"}, "along_the_path": {"before": {"eV_against_the_top_on_the_structures_mesh": -1.11, "parting_Ir1–C10_Å": 2.21, "bonded": "C to 1 Ir"}, "top": {"eV_against_the_top_on_the_structures_mesh": 0.0, "parting_Ir1–C10_Å": 2.16, "bonded": "C to 1 Ir"}, "after": {"eV_against_the_top_on_the_structures_mesh": -1.22, "parting_Ir1–C10_Å": 3.43, "bonded": "Ir to 3 Ir; C to 1 Ir"}}, "at_the_top": {"bonds_to_the_slab_Å": {"C12–Ir(s)": [2.17]}, "own_bonds_Å": {"C2–C6": 1.53, "C6–C9": 1.49, "Ir1–C10": 2.16, "C9–C10": 1.41, "Ir1–C12": 2.47, "C10–C12": 1.5, "C12–H13": 1.16, "C12–C14": 1.48, "C9–C16": 1.44, "C14–C16": 1.37, "Ir1–C18": 2.09, "Ir1–C20": 2.1, "C18–C20": 1.44, "C20–C22": 1.51, "C22–C25": 1.54, "Ir1–C28": 2.16, "C25–C28": 1.52, "Ir1–C30": 2.11, "C28–C30": 1.43, "C30–C32": 1.51, "C18–C35": 1.52, "C32–C35": 1.54}, "bader_charge_e": 0.55, "bader_charges_e": {"Ir1": 0.46, "C2": 0.03, "C6": 0.05, "C9": 0.01, "C10": -0.17, "C12": -0.16, "C14": -0.03, "C16": -0.02, "C18": -0.06, "C20": -0.06, "C22": 0.05, "C25": 0.04, "C28": -0.09, "C30": -0.07, "C32": 0.06, "C35": 0.05}, "work_function_eV": {"the_layer_alone": 6.11, "with_it": 4.47}, "wavenumbers_cm-1": "41i 25 39 46 55 60 64 68 80 105 120 156 170 178 225 244 257 262 306 321 369 390 404 428 481 487 512 568 578 604 647 672 681 718 728 769 776 787 796 807 819 827 861 880 890 900 914 944 951 962 980 982 988 991 1015 1040 1047 1055 1069 1081 1139 1149 1163 1167 1190 1192 1209 1216 1233 1245 1276 1280 1309 1315 1316 1338 1344 1352 1367 1387 1402 1418 1419 1427 1436 1440 1443 1449 1467 1500 2364 2897 2909 2914 2923 2946 2948 2962 2965 2970 2984 2988 2988 2996 3002 3008 3011 3019 3023 3109 3136", "to_the_nearest_spectators_Å": ["H15–O(l) 2.15", "H29–O(l) 2.32", "H27–O(l) 2.59"], "structure_Å": "Ir1 0.00 0.00 3.47; C2 0.04 -4.23 3.99; H3 0.83 -3.48 4.19; H4 0.08 -4.48 2.92; H5 0.29 -5.14 4.55; C6 -1.34 -3.71 4.39; H7 -1.39 -3.52 5.48; H8 -2.10 -4.49 4.21; C9 -1.79 -2.48 3.69; C10 -1.05 -1.74 2.74; H11 -0.23 -2.22 2.19; C12 -1.97 -0.70 2.16; H13 -1.58 0.39 2.20; C14 -3.21 -0.84 2.96; H15 -4.04 -0.14 2.89; C16 -3.10 -1.90 3.81; H17 -3.87 -2.25 4.50; C18 0.92 -0.45 5.29; H19 0.47 -1.38 5.67; C20 1.87 -0.59 4.22; H21 2.07 -1.60 3.85; C22 2.97 0.40 3.93; H23 3.80 0.27 4.66; H24 3.39 0.14 2.95; C25 2.47 1.85 3.91; H26 2.57 2.33 4.90; H27 3.08 2.44 3.21; C28 1.02 1.91 3.45; H29 0.86 2.36 2.47; C30 -0.11 1.93 4.33; H31 -1.01 2.43 3.96; C32 0.00 1.84 5.84; H33 -1.02 1.66 6.24; H34 0.33 2.81 6.26; C35 0.93 0.70 6.29; H36 1.96 1.07 6.42; H37 0.61 0.33 7.28; Ir(s) -2.19 -0.72 0.00; O(l) -4.99 0.85 1.23; O(l) -0.93 3.18 1.24; O(l) 4.59 3.22 1.26"}}, "notes": ["On the clean face, the saddle's mode hardly changes the reacting Ir–C distance, so it's mainly another motion, such as a turn, a slide or an approach to the slab."], "doubts": ["The barrier to getting through the layer from the gas has no estimate here, and may be what limits this step."], "run_times": ["a search for a fragment's layers with the learned potential PET-MAD (179 atoms): 2,130 s on 16 vCPUs (AMD EPYC).", "anneals by molecular dynamics, and relaxations with a learned potential, and not DFT (158 atoms): 141 s on one shared H100.", "relaxations with a learned potential, and not DFT (158 atoms): 1 s on one shared H100.", "rev-vdW-DF2 relaxation of a slab in our DFT code, 4 runs (158 atoms): 162 to 243 s each on 16 vCPUs (AMD EPYC).", "a run of our DFT code that needed more memory, 3 runs (158 to 195 atoms): 204 to 404 s each on 16 vCPUs (AMD EPYC).", "rev-vdW-DF2 single point on a slab in our DFT code, with a search for lower electronic states, 3 runs (158 to 195 atoms): 683 to 1,144 s each on 32 vCPUs (AMD EPYC).", "a search for a fragment's poses with the learned potential PET-MAD (187 atoms): 888 s on 16 vCPUs (AMD EPYC).", "a search for a step's saddles with the learned potential PET-MAD, 2 runs (187 to 195 atoms): 2,941 to 4,869 s each on 16 vCPUs (AMD EPYC).", "a search for a fragment's poses among spectators with the learned potential PET-MAD (195 atoms): 844 s on 16 vCPUs (AMD EPYC).", "rev-vdW-DF2 search for a saddle and its ends in our DFT code, with the learned potential PET-MAD choosing the steps (195 atoms): 4,628 s on 16 vCPUs (AMD EPYC).", "r²SCAN+rVV10 single point on a slab in our DFT code, with a search for lower electronic states, 2 runs (158 to 195 atoms): 733 to 1,482 s each on 16 vCPUs (AMD EPYC).", "optB88-vdW single point on a slab in our DFT code, with a search for lower electronic states, 2 runs (158 to 195 atoms): 217 to 400 s each on 16 vCPUs (AMD EPYC).", "RPBE single point on a slab in our DFT code, with a search for lower electronic states, 2 runs (158 to 195 atoms): 166 to 388 s each on 16 vCPUs (AMD EPYC).", "rev-vdW-DF2 single point on a slab in our DFT code, with a search for lower electronic states (158 atoms): 92 s on 16 vCPUs (AMD EPYC).", "rev-vdW-DF2 force constants of an adsorbate by finite differences in our DFT code, 7 runs (195 atoms): 2,274 to 3,098 s each on 16 vCPUs (AMD EPYC)."]}